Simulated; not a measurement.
{"series": "Ce on Mg in MgZnO₂", "what_changes": "the dopant's concentration, and with it the shape of its ordered array", "about": "These values are gathered from the members' own records, and the series may have further members that aren't given here. A pair of members is compared in the methods that have both. The methods disagree on it if two put it in opposite orders, each by more than any stated margin, and it's otherwise too close to tell if one is within that margin. Signs are counted likewise. A percentage is null where the mean size is within the margin. Agreement between methods doesn't show that they're right.", "quantities": [{"quantity": "free electrons for each dopant, with holes negative", "methods_and_checks": ["Plane-wave PAW calculations in VASP 6.6.1 (our patched build) of ordered supercells with the undoped lattice, on r²SCAN's structures (with rVV10 in a layered host), with no spin–orbit coupling. Our own script unfolds their bands onto the host's."], "members": [{"member": "3.12% of the Mg sites (6.6×10²⁰ cm⁻³)", "note": "In r²SCAN, TASK and LAK it has a moment.", "r²SCAN": 1.0, "TASK": 1.0, "LAK": 1.0}, {"member": "6.25% of the Mg sites (1.3×10²¹ cm⁻³)", "note": "In HSE06, r²SCAN, TASK and LAK it has a moment. In TASK it mixes so much with the band that its mass is rough.", "HSE06": 1.0, "r²SCAN": 1.0, "TASK": 1.0, "LAK": 1.0}, {"member": "12.5% of the Mg sites (2.6×10²¹ cm⁻³)", "note": "In HSE06, r²SCAN, TASK and LAK it has a moment. In HSE06, r²SCAN, TASK and LAK its effect on the Fermi level is uncertain. In r²SCAN, TASK and LAK it mixes so much with the band that its mass is rough.", "HSE06": 1.0, "r²SCAN": 1.0, "TASK": 1.0, "LAK": 1.0}], "agreement": {"margin": 0.15, "all methods": {"on_each_member's_sign": {"agree": 3, "disagree": 0}, "on_each_pair's_order": {"agree": 0, "disagree": 0, "too_close_to_tell": 3}}, "TASK against r²SCAN": {"on_each_member's_sign": {"agree": 3, "disagree": 0}, "on_each_pair's_order": {"agree": 0, "disagree": 0, "too_close_to_tell": 3}, "mean_difference": 0.0, "mean_absolute_difference_as_percent_of_the_mean_size": 0.0, "mean_absolute_difference_in_changes_between_members_as_percent_of_their_mean_size": null}, "LAK against r²SCAN": {"on_each_member's_sign": {"agree": 3, "disagree": 0}, "on_each_pair's_order": {"agree": 0, "disagree": 0, "too_close_to_tell": 3}, "mean_difference": 0.0, "mean_absolute_difference_as_percent_of_the_mean_size": 0.0, "mean_absolute_difference_in_changes_between_members_as_percent_of_their_mean_size": null}, "HSE06 against r²SCAN": {"on_each_member's_sign": {"agree": 2, "disagree": 0}, "on_each_pair's_order": {"agree": 0, "disagree": 0, "too_close_to_tell": 1}, "mean_difference": 0.0, "mean_absolute_difference_as_percent_of_the_mean_size": 0.0, "mean_absolute_difference_in_changes_between_members_as_percent_of_their_mean_size": null}}}, {"quantity": "the change in the gap between the host's band edges, at the undoped lattice, in eV", "methods_and_checks": ["Plane-wave PAW calculations in VASP 6.6.1 (our patched build) of ordered supercells with the undoped lattice, on r²SCAN's structures (with rVV10 in a layered host), with no spin–orbit coupling. Our own script unfolds their bands onto the host's. None of these functionals has the carriers' dynamical screening, which narrows a real doped crystal's gap, and only the hybrid has part of their exchange. The gap's narrowing by carriers missed our check: for Si in β-Ga₂O₃ and Zn in GaAs, HSE06 gave only about 12% of that inferred from measurements, and the meta-GGAs about 5%. For 11 isovalent dopants in tetrahedral hosts and In₂O₃, HSE06's change of gap, with the lattice free, always had the measured sign, and a median error of 0.02 eV, or 18% (15 to 34% in the meta-GGAs). It missed our check on the differences between one host's dopants. The array's shape matters. For 147 dopants in two shapes of cell, scaled to one concentration, r²SCAN's change of gap differed by a median of 0.012 eV (28% of it), and for one in ten by over 0.04 eV, or more than its own size. The edges are the host's own, at Γ and at Γ, and each is the mean of any states that the dopant splits, at one k-point of the cell. Its own states, a split-off one or another valley may lie further into the gap."], "members": [{"member": "3.12% of the Mg sites (6.6×10²⁰ cm⁻³)", "note": "In r²SCAN, TASK and LAK it has a moment.", "r²SCAN": -0.007, "TASK": -0.055, "LAK": 0.004}, {"member": "6.25% of the Mg sites (1.3×10²¹ cm⁻³)", "note": "In HSE06, r²SCAN, TASK and LAK it has a moment. In TASK it mixes so much with the band that its mass is rough.", "HSE06": -0.107, "r²SCAN": 0.023, "TASK": -0.059, "LAK": 0.044}, {"member": "12.5% of the Mg sites (2.6×10²¹ cm⁻³)", "note": "In HSE06, r²SCAN, TASK and LAK it has a moment. In HSE06, r²SCAN, TASK and LAK its effect on the Fermi level is uncertain. In r²SCAN, TASK and LAK it mixes so much with the band that its mass is rough.", "HSE06": -0.15, "r²SCAN": 0.09, "TASK": -0.052, "LAK": 0.128}], "agreement": {"margin": 0.01, "all methods": {"on_each_member's_sign": {"agree": 0, "disagree": 2, "too_close_to_tell": 1}, "on_each_pair's_order": {"agree": 0, "disagree": 1, "too_close_to_tell": 2}}, "TASK against r²SCAN": {"on_each_member's_sign": {"agree": 0, "disagree": 2, "too_close_to_tell": 1}, "on_each_pair's_order": {"agree": 0, "disagree": 0, "too_close_to_tell": 3}, "mean_difference": -0.0907, "mean_absolute_difference_as_percent_of_the_mean_size": 226.7, "mean_absolute_difference_in_changes_between_members_as_percent_of_their_mean_size": 96.9}, "LAK against r²SCAN": {"on_each_member's_sign": {"agree": 2, "disagree": 0, "too_close_to_tell": 1}, "on_each_pair's_order": {"agree": 3, "disagree": 0}, "mean_difference": 0.0233, "mean_absolute_difference_as_percent_of_the_mean_size": 58.3, "mean_absolute_difference_in_changes_between_members_as_percent_of_their_mean_size": 27.8}, "HSE06 against r²SCAN": {"on_each_member's_sign": {"agree": 0, "disagree": 2}, "on_each_pair's_order": {"agree": 0, "disagree": 1}, "mean_difference": -0.185, "mean_absolute_difference_as_percent_of_the_mean_size": 327.4, "mean_absolute_difference_in_changes_between_members_as_percent_of_their_mean_size": 164.2}}}, {"quantity": "the change in the gap once the lattice is free, in eV", "methods_and_checks": ["Plane-wave PAW calculations in VASP 6.6.1 (our patched build) of ordered supercells with the undoped lattice, on r²SCAN's structures (with rVV10 in a layered host), with no spin–orbit coupling. Our own script unfolds their bands onto the host's. None of these functionals has the carriers' dynamical screening, which narrows a real doped crystal's gap, and only the hybrid has part of their exchange. The gap's narrowing by carriers missed our check: for Si in β-Ga₂O₃ and Zn in GaAs, HSE06 gave only about 12% of that inferred from measurements, and the meta-GGAs about 5%. For 11 isovalent dopants in tetrahedral hosts and In₂O₃, HSE06's change of gap, with the lattice free, always had the measured sign, and a median error of 0.02 eV, or 18% (15 to 34% in the meta-GGAs). It missed our check on the differences between one host's dopants. The array's shape matters. For 147 dopants in two shapes of cell, scaled to one concentration, r²SCAN's change of gap differed by a median of 0.012 eV (28% of it), and for one in ten by over 0.04 eV, or more than its own size. The edges are the host's own, at Γ and at Γ, and each is the mean of any states that the dopant splits, at one k-point of the cell. Its own states, a split-off one or another valley may lie further into the gap. To that is added the undoped host's change of gap, in r²SCAN, under the strain that would free the doped cell."], "members": [{"member": "3.12% of the Mg sites (6.6×10²⁰ cm⁻³)", "note": "In r²SCAN, TASK and LAK it has a moment.", "r²SCAN": -0.041, "TASK": -0.09, "LAK": -0.031}, {"member": "6.25% of the Mg sites (1.3×10²¹ cm⁻³)", "note": "In HSE06, r²SCAN, TASK and LAK it has a moment. In TASK it mixes so much with the band that its mass is rough.", "HSE06": -0.173, "r²SCAN": -0.043, "TASK": -0.125, "LAK": -0.022}, {"member": "12.5% of the Mg sites (2.6×10²¹ cm⁻³)", "note": "In HSE06, r²SCAN, TASK and LAK it has a moment. In HSE06, r²SCAN, TASK and LAK its effect on the Fermi level is uncertain. In r²SCAN, TASK and LAK it mixes so much with the band that its mass is rough.", "HSE06": -0.284, "r²SCAN": -0.044, "TASK": -0.187, "LAK": -0.006}], "agreement": {"margin": 0.01, "all methods": {"on_each_member's_sign": {"agree": 2, "disagree": 0, "too_close_to_tell": 1}, "on_each_pair's_order": {"agree": 0, "disagree": 2, "too_close_to_tell": 1}}, "TASK against r²SCAN": {"on_each_member's_sign": {"agree": 3, "disagree": 0}, "on_each_pair's_order": {"agree": 0, "disagree": 0, "too_close_to_tell": 3}, "mean_difference": -0.0913, "mean_absolute_difference_as_percent_of_the_mean_size": 214.1, "mean_absolute_difference_in_changes_between_members_as_percent_of_their_mean_size": null}, "LAK against r²SCAN": {"on_each_member's_sign": {"agree": 2, "disagree": 0, "too_close_to_tell": 1}, "on_each_pair's_order": {"agree": 0, "disagree": 0, "too_close_to_tell": 3}, "mean_difference": 0.023, "mean_absolute_difference_as_percent_of_the_mean_size": 53.9, "mean_absolute_difference_in_changes_between_members_as_percent_of_their_mean_size": null}, "HSE06 against r²SCAN": {"on_each_member's_sign": {"agree": 2, "disagree": 0}, "on_each_pair's_order": {"agree": 0, "disagree": 0, "too_close_to_tell": 1}, "mean_difference": -0.185, "mean_absolute_difference_as_percent_of_the_mean_size": 425.3, "mean_absolute_difference_in_changes_between_members_as_percent_of_their_mean_size": null}}}, {"quantity": "the Fermi level's depth into the conduction band, in eV", "methods_and_checks": ["Plane-wave PAW calculations in VASP 6.6.1 (our patched build) of ordered supercells with the undoped lattice, on r²SCAN's structures (with rVV10 in a layered host), with no spin–orbit coupling. Our own script unfolds their bands onto the host's. The rise of the absorption edge, or of the Fermi level over the valence edge, missed our check: for 10 donors in oxides and GaN, HSE06's was always above the measured one, by a median of 0.24 eV, or 82%, and the meta-GGAs' by 0.23 to 0.29 eV. It had the right order in 39 of the 41 pairs of one lab's samples that differ by over 0.05 eV. Between two shapes of cell, for 120 donors and acceptors in r²SCAN, the dopant's effect on the Fermi level differed by a median of 0.006 eV (2% of its depth), and for one in ten by over 0.04 eV (9%). Its effect on the mass differed by under 4% of the mass for nine in ten."], "members": [{"member": "3.12% of the Mg sites (6.6×10²⁰ cm⁻³)", "note": "In r²SCAN, TASK and LAK it has a moment.", "r²SCAN": 0.735, "TASK": 0.656, "LAK": 0.72}, {"member": "6.25% of the Mg sites (1.3×10²¹ cm⁻³)", "note": "In HSE06, r²SCAN, TASK and LAK it has a moment. In TASK it mixes so much with the band that its mass is rough.", "HSE06": 1.127, "r²SCAN": 1.058, "TASK": 0.96, "LAK": 1.038}, {"member": "12.5% of the Mg sites (2.6×10²¹ cm⁻³)", "note": "In HSE06, r²SCAN, TASK and LAK it has a moment. In HSE06, r²SCAN, TASK and LAK its effect on the Fermi level is uncertain. In r²SCAN, TASK and LAK it mixes so much with the band that its mass is rough.", "HSE06": 1.568, "r²SCAN": 1.395, "TASK": 1.295, "LAK": 1.371}], "agreement": {"margin": 0.03, "all methods": {"on_each_member's_sign": {"agree": 3, "disagree": 0}, "on_each_pair's_order": {"agree": 3, "disagree": 0}}, "TASK against r²SCAN": {"on_each_member's_sign": {"agree": 3, "disagree": 0}, "on_each_pair's_order": {"agree": 3, "disagree": 0}, "mean_difference": -0.0923, "mean_absolute_difference_as_percent_of_the_mean_size": 8.7, "mean_absolute_difference_in_changes_between_members_as_percent_of_their_mean_size": 3.2}, "LAK against r²SCAN": {"on_each_member's_sign": {"agree": 3, "disagree": 0}, "on_each_pair's_order": {"agree": 3, "disagree": 0}, "mean_difference": -0.0197, "mean_absolute_difference_as_percent_of_the_mean_size": 1.9, "mean_absolute_difference_in_changes_between_members_as_percent_of_their_mean_size": 1.4}, "HSE06 against r²SCAN": {"on_each_member's_sign": {"agree": 2, "disagree": 0}, "on_each_pair's_order": {"agree": 1, "disagree": 0}, "mean_difference": 0.121, "mean_absolute_difference_as_percent_of_the_mean_size": 9.9, "mean_absolute_difference_in_changes_between_members_as_percent_of_their_mean_size": 30.9}}}, {"quantity": "the electrons' optical mass, in free electron masses", "methods_and_checks": ["Plane-wave PAW calculations in VASP 6.6.1 (our patched build) of ordered supercells with the undoped lattice, on r²SCAN's structures (with rVV10 in a layered host), with no spin–orbit coupling. Our own script unfolds their bands onto the host's. The masses missed our check against measured plasma energies: for 10 pairs of host and dopant, HSE06's median error was 32%, and the meta-GGAs' 19 to 34%. In HSE06, Mo in In₂O₃ got no mass, and counts as a miss. P in Ge was within 1%, Sn in In₂O₃ about 10% too light, C in GaAs 45% too heavy, and Nb in SrTiO₃ 65% too light. Two labs' masses for Al in ZnO themselves differ by a factor of 1.8. Between two shapes of cell, for 120 donors and acceptors in r²SCAN, the dopant's effect on the Fermi level differed by a median of 0.006 eV (2% of its depth), and for one in ten by over 0.04 eV (9%). Its effect on the mass differed by under 4% of the mass for nine in ten."], "members": [{"member": "3.12% of the Mg sites (6.6×10²⁰ cm⁻³)", "note": "In r²SCAN, TASK and LAK it has a moment.", "r²SCAN": 0.455, "TASK": 0.498, "LAK": 0.458}, {"member": "6.25% of the Mg sites (1.3×10²¹ cm⁻³)", "note": "In HSE06, r²SCAN, TASK and LAK it has a moment. In TASK it mixes so much with the band that its mass is rough.", "HSE06": 0.481, "r²SCAN": 0.54, "TASK": 0.601, "LAK": 0.546}, {"member": "12.5% of the Mg sites (2.6×10²¹ cm⁻³)", "note": "In HSE06, r²SCAN, TASK and LAK it has a moment. In HSE06, r²SCAN, TASK and LAK its effect on the Fermi level is uncertain. In r²SCAN, TASK and LAK it mixes so much with the band that its mass is rough.", "HSE06": 0.584, "r²SCAN": 0.709, "TASK": 0.765, "LAK": 0.723}], "agreement": {"margin": 0.05, "all methods": {"on_each_member's_sign": {"agree": 3, "disagree": 0}, "on_each_pair's_order": {"agree": 3, "disagree": 0}}, "TASK against r²SCAN": {"on_each_member's_sign": {"agree": 3, "disagree": 0}, "on_each_pair's_order": {"agree": 3, "disagree": 0}, "mean_difference": 0.0533, "mean_absolute_difference_as_percent_of_the_mean_size": 9.4, "mean_absolute_difference_in_changes_between_members_as_percent_of_their_mean_size": 7.1}, "LAK against r²SCAN": {"on_each_member's_sign": {"agree": 3, "disagree": 0}, "on_each_pair's_order": {"agree": 3, "disagree": 0}, "mean_difference": 0.00767, "mean_absolute_difference_as_percent_of_the_mean_size": 1.3, "mean_absolute_difference_in_changes_between_members_as_percent_of_their_mean_size": 4.3}, "HSE06 against r²SCAN": {"on_each_member's_sign": {"agree": 2, "disagree": 0}, "on_each_pair's_order": {"agree": 1, "disagree": 0}, "mean_difference": -0.092, "mean_absolute_difference_as_percent_of_the_mean_size": 14.7, "mean_absolute_difference_in_changes_between_members_as_percent_of_their_mean_size": 39.1}}}, {"quantity": "the electrons' optical mass over that of the undoped host's rigid bands with as many, less one, in %", "methods_and_checks": ["Plane-wave PAW calculations in VASP 6.6.1 (our patched build) of ordered supercells with the undoped lattice, on r²SCAN's structures (with rVV10 in a layered host), with no spin–orbit coupling. Our own script unfolds their bands onto the host's. Between two shapes of cell, for 120 donors and acceptors in r²SCAN, the dopant's effect on the Fermi level differed by a median of 0.006 eV (2% of its depth), and for one in ten by over 0.04 eV (9%). Its effect on the mass differed by under 4% of the mass for nine in ten."], "members": [{"member": "3.12% of the Mg sites (6.6×10²⁰ cm⁻³)", "note": "In r²SCAN, TASK and LAK it has a moment.", "r²SCAN": 4.0, "TASK": 9.0, "LAK": 4.0}, {"member": "6.25% of the Mg sites (1.3×10²¹ cm⁻³)", "note": "In HSE06, r²SCAN, TASK and LAK it has a moment. In TASK it mixes so much with the band that its mass is rough.", "HSE06": -1.0, "r²SCAN": 7.0, "TASK": 17.0, "LAK": 8.0}, {"member": "12.5% of the Mg sites (2.6×10²¹ cm⁻³)", "note": "In HSE06, r²SCAN, TASK and LAK it has a moment. In HSE06, r²SCAN, TASK and LAK its effect on the Fermi level is uncertain. In r²SCAN, TASK and LAK it mixes so much with the band that its mass is rough.", "HSE06": 2.0, "r²SCAN": 18.0, "TASK": 28.0, "LAK": 21.0}], "agreement": {"margin": 8.0, "all methods": {"on_each_member's_sign": {"agree": 0, "disagree": 0, "too_close_to_tell": 3}, "on_each_pair's_order": {"agree": 1, "disagree": 0, "too_close_to_tell": 2}}, "TASK against r²SCAN": {"on_each_member's_sign": {"agree": 1, "disagree": 0, "too_close_to_tell": 2}, "on_each_pair's_order": {"agree": 2, "disagree": 0, "too_close_to_tell": 1}, "mean_difference": 8.33, "mean_absolute_difference_as_percent_of_the_mean_size": 86.2, "mean_absolute_difference_in_changes_between_members_as_percent_of_their_mean_size": 35.7}, "LAK against r²SCAN": {"on_each_member's_sign": {"agree": 1, "disagree": 0, "too_close_to_tell": 2}, "on_each_pair's_order": {"agree": 2, "disagree": 0, "too_close_to_tell": 1}, "mean_difference": 1.33, "mean_absolute_difference_as_percent_of_the_mean_size": 13.8, "mean_absolute_difference_in_changes_between_members_as_percent_of_their_mean_size": 21.4}, "HSE06 against r²SCAN": {"on_each_member's_sign": {"agree": 0, "disagree": 0, "too_close_to_tell": 2}, "on_each_pair's_order": {"agree": 0, "disagree": 0, "too_close_to_tell": 1}, "mean_difference": -12.0, "mean_absolute_difference_as_percent_of_the_mean_size": 96.0, "mean_absolute_difference_in_changes_between_members_as_percent_of_their_mean_size": 72.7}}}, {"quantity": "the rise of the vertical absorption edge with electrons, at the undoped lattice, in eV", "methods_and_checks": ["Plane-wave PAW calculations in VASP 6.6.1 (our patched build) of ordered supercells with the undoped lattice, on r²SCAN's structures (with rVV10 in a layered host), with no spin–orbit coupling. Our own script unfolds their bands onto the host's. None of these functionals has the carriers' dynamical screening, which narrows a real doped crystal's gap, and only the hybrid has part of their exchange. The rise of the absorption edge, or of the Fermi level over the valence edge, missed our check: for 10 donors in oxides and GaN, HSE06's was always above the measured one, by a median of 0.24 eV, or 82%, and the meta-GGAs' by 0.23 to 0.29 eV. It had the right order in 39 of the 41 pairs of one lab's samples that differ by over 0.05 eV."], "members": [{"member": "3.12% of the Mg sites (6.6×10²⁰ cm⁻³)", "note": "In r²SCAN, TASK and LAK it has a moment.", "r²SCAN": 0.733, "TASK": 0.605, "LAK": 0.727}, {"member": "6.25% of the Mg sites (1.3×10²¹ cm⁻³)", "note": "In HSE06, r²SCAN, TASK and LAK it has a moment. In TASK it mixes so much with the band that its mass is rough.", "HSE06": 1.032, "r²SCAN": 1.09, "TASK": 0.909, "LAK": 1.089}, {"member": "12.5% of the Mg sites (2.6×10²¹ cm⁻³)", "note": "In HSE06, r²SCAN, TASK and LAK it has a moment. In HSE06, r²SCAN, TASK and LAK its effect on the Fermi level is uncertain. In r²SCAN, TASK and LAK it mixes so much with the band that its mass is rough.", "HSE06": 1.439, "r²SCAN": 1.5, "TASK": 1.256, "LAK": 1.51}], "agreement": {"margin": 0.03, "all methods": {"on_each_member's_sign": {"agree": 3, "disagree": 0}, "on_each_pair's_order": {"agree": 3, "disagree": 0}}, "TASK against r²SCAN": {"on_each_member's_sign": {"agree": 3, "disagree": 0}, "on_each_pair's_order": {"agree": 3, "disagree": 0}, "mean_difference": -0.184, "mean_absolute_difference_as_percent_of_the_mean_size": 16.6, "mean_absolute_difference_in_changes_between_members_as_percent_of_their_mean_size": 15.1}, "LAK against r²SCAN": {"on_each_member's_sign": {"agree": 3, "disagree": 0}, "on_each_pair's_order": {"agree": 3, "disagree": 0}, "mean_difference": 0.001, "mean_absolute_difference_as_percent_of_the_mean_size": 0.5, "mean_absolute_difference_in_changes_between_members_as_percent_of_their_mean_size": 2.1}, "HSE06 against r²SCAN": {"on_each_member's_sign": {"agree": 2, "disagree": 0}, "on_each_pair's_order": {"agree": 1, "disagree": 0}, "mean_difference": -0.0595, "mean_absolute_difference_as_percent_of_the_mean_size": 4.6, "mean_absolute_difference_in_changes_between_members_as_percent_of_their_mean_size": 0.7}}}, {"quantity": "the lattice's mean linear strain over the dopants' density, in Å³", "methods_and_checks": ["r²SCAN in VASP 6.6.1 (our patched build): the stress of an ordered supercell, relaxed at the undoped lattice, over the host's stiffness. Against measured lattices, for 17 dopants in Si, Ge, diamond, GaAs, GaSb and two oxides, the median error in the strain over the dopants' density was 0.25 Å³, or 9%, with every sign right, which passed our check. In those oxides, Nb's in SrTiO₃ was 1% too large, and Sn's in In₂O₃ 37% too small. It has no layered host."], "members": [{"member": "3.12% of the Mg sites (6.6×10²⁰ cm⁻³)", "note": "In r²SCAN, TASK and LAK it has a moment.", "r²SCAN": 6.14}, {"member": "6.25% of the Mg sites (1.3×10²¹ cm⁻³)", "note": "In HSE06, r²SCAN, TASK and LAK it has a moment. In TASK it mixes so much with the band that its mass is rough.", "r²SCAN": 5.93}, {"member": "12.5% of the Mg sites (2.6×10²¹ cm⁻³)", "note": "In HSE06, r²SCAN, TASK and LAK it has a moment. In HSE06, r²SCAN, TASK and LAK its effect on the Fermi level is uncertain. In r²SCAN, TASK and LAK it mixes so much with the band that its mass is rough.", "r²SCAN": 5.98}]}]}